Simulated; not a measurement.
{"formula": "Pb2NbO2(SeO3)2Cl", "space_group": "P2_1", "property": "relaxed structure and ground state", "method": {"name": "r²SCAN", "program": "VASP 6.6.1", "in_general": "The crystal is relaxed with density functional theory in VASP, a plane-wave PAW code, using r²SCAN, a meta-GGA functional, with spin. DFT starts from a learned potential's guess (PET-MAD or PET-OMat) where that lies near the starting structure, and from the starting structure too where the guess goes far. A few collinear magnetic orders are tried wherever a moment survives, and the relaxation keeps the starting symmetry unless such an order lowers it. All this is at 0 K, for perfectly ordered crystals, without zero-point energy, spin–orbit coupling, a Hubbard U or long-range dispersion forces. VASP gives the energies, forces and stresses, and our own optimiser moves the atoms and the cell, with the stress corrected for the finite cutoff.", "caveats": ["Spin–orbit coupling, which is left out, may narrow this gap. In our tests on 186 insulators with lead, pooled over methods from PBE and r²SCAN to hybrids and G₀W₀, it took 0.3 eV off the gap in the median, and up to 1.4."]}, "structure": {"cell": {"a": 8.652, "b": 5.428, "c": 10.801, "beta": 112.27}, "sites": [["Pb", "2a", 0.1834, 0, 0.2018], ["Pb", "2a", 0.3117, 0.4538, 0.5207], ["Nb", "2a", 0.3422, 0.4477, 0.9303], ["Se", "2a", 0.1147, 0.9489, 0.7932], ["Se", "2a", 0.483, 0.4456, 0.2715], ["Cl", "2a", 0.1417, 0.9318, 0.4527], ["O", "2a", 0.0917, 0.4011, 0.2656], ["O", "2a", 0.1262, 0.2202, 0.8803], ["O", "2a", 0.1758, 0.7358, 0.9233], ["O", "2a", 0.3183, 0.3824, 0.1265], ["O", "2a", 0.3298, 0.5084, 0.7653], ["O", "2a", 0.4203, 0.6977, 0.3341], ["O", "2a", 0.4381, 0.2209, 0.3673], ["O", "2a", 0.4691, 0.1421, 0.9629]], "relaxed_in": "r²SCAN", "starting_structure": "a measured one from the Crystallography Open Database", "before_relaxation": {"space_group": "P2_1", "cell": {"a": 8.511, "b": 5.415, "c": 10.73, "beta": 111.75}, "sites": [["Pb", "2a", 0.1832, 0, 0.1984], ["Pb", "2a", 0.3039, 0.458, 0.5168], ["Nb", "2a", 0.341, 0.4547, 0.9334], ["Se", "2a", 0.1165, 0.9561, 0.7982], ["Se", "2a", 0.4852, 0.449, 0.2735], ["Cl", "2a", 0.1339, 0.9346, 0.4528], ["O", "2a", 0.0914, 0.4043, 0.267], ["O", "2a", 0.1236, 0.2253, 0.8846], ["O", "2a", 0.174, 0.7423, 0.9293], ["O", "2a", 0.3194, 0.3875, 0.1291], ["O", "2a", 0.3281, 0.5164, 0.7678], ["O", "2a", 0.4209, 0.701, 0.3358], ["O", "2a", 0.44, 0.2256, 0.3682], ["O", "2a", 0.4679, 0.1475, 0.9633]]}}, "values": {"volume_Å3_per_atom": 16.77, "density_g_per_cm3": 5.86, "formation_energy_eV_per_atom": -1.578, "cohesive_energy_eV_per_atom": 4.49, "band_gap_eV": 2.77, "least_direct_gap_eV": 2.87, "magnetic_order": "none"}, "measured": ["Measured at an unlisted temperature: a = 8.511 Å, b = 5.415 Å, c = 10.730 Å and β = 111.75° (Cao et al., Chemical Communications, 2013; COD 7109946). The relaxed volume is 2.2% larger. In the measured cell, the relaxed fractional coordinates put every atom within 0.08 Å of its measured place."], "notes_on_the_results": {"notes": ["Relaxed Pb₂NbO₂(SeO₃)₂Cl: space group P2_1, 28 atoms in the primitive cell, 16.77 Å³ per atom, 5.86 g/cm³", "Neighbours: Pb1 has 5 O at 2.50 to 2.91 Å and 1 Cl at 2.89 Å [1 more O at 3.15 Å]. Pb2 has 6 O at 2.50 to 2.85 Å and 2 Cl at 2.94 and 3.15 Å. Nb has 6 O at 1.78 to 2.23 Å [NbO₆ octahedron, uneven bonds, angles 76 to 102°]. Se1 and Se2 have 3 O at 1.67 to 1.74 Å [SeO₃ trigonal pyramid]. Cl has 3 Pb (1 at 2.89, 1 at 2.94 and 1 at 3.15 Å). O1 has 1 Se at 1.67 Å and 2 Pb at 2.50 and 2.71 Å. O2 and O4 have 1 Se at 1.71 to 1.73 Å, 1 Nb at 2.13 to 2.23 Å (Se–O–Nb 120°) and 1 Pb at 2.66 to 2.91 Å. O3 has 1 Se at 1.74 Å and 1 Nb at 2.11 Å (Se–O–Nb 121°). O5 has 1 Nb at 1.78 Å and 1 Pb at 2.60 Å (Nb–O–Pb 163°). O6 and O7 have 1 Se at 1.70 to 1.74 Å and 3 Pb at 2.50 to 2.85 Å. O8 has 2 Nb at 1.92 and 1.95 Å (151° apart). The shortest Pb–Se distance is 3.41 Å and Nb–Nb 3.74 Å.", "Formation energy: −1.578 eV per atom, from fcc Pb (space group Fm-3m), bcc Nb (space group Im-3m), trigonal Se (space group P3_121), Cl₂ molecules and O₂ molecules.", "Magnetism: no moments survive from a start with parallel spins.", "Band gap (r²SCAN): 2.77 eV, indirect, from a point near k = (0, 0.38, 0.5) to Γ. The least direct gap is 2.87 eV, at the zone-boundary point k = (0, 0, 0.5). Spin–orbit coupling, which is left out, may narrow this gap. In our tests on 186 insulators with lead, pooled over methods from PBE and r²SCAN to hybrids and G₀W₀, it took 0.3 eV off the gap in the median, and up to 1.4. Here k is in the reciprocal axes of the conventional cell."]}, "run_times": {"this_calculation": ["The learned potential PET-MAD, first guess at the structure, which DFT may not use (28 atoms): 14 s on 4 vCPUs (AMD EPYC).", "VASP, r²SCAN single point (28 atoms, 12 k-points, spin-polarised, light settings): 18 min on 4 vCPUs (AMD EPYC).", "The learned potential PET-OMat, finite-difference Hessian to precondition DFT's relaxation, 3 runs (28 atoms): 13 to 16 s each on 4 vCPUs, summing to 43 s.", "VASP, r²SCAN relaxation, 3 runs (28 atoms): from 12 min (12 k-points, 6 steps) to 22 min (50 k-points, 3 steps) on 16 vCPUs (AMD EPYC), summing to 47 min.", "VASP, r²SCAN single point with band energies (28 atoms, 24 k-points, bands at 77 k-points): 23 min on 16 vCPUs (AMD EPYC).", "Together these used 20 vCPU-hours."]}}